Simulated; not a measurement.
{"material": "Pt(111) on ThO₂(111) (fluorite structure)", "family": "metal films on oxides and halides", "design": {"metal": "Pt(111)", "substrate": "ThO2(111)"}, "interface": "Pt(111) on ThO₂(111) (fluorite structure)", "metal_structure": "fcc", "model": "A clean film on a clean face, at 0 K. It is strained to a common cell with at least six of its atoms to a layer, and never to a smaller one or a multiple of that, even where the two lattices match, so it usually meets the face at many different sites. The work of adhesion is the work to part them, or twice the metal's surface energy if that is less. The contact angle follows from it by the Young–Dupré equation.", "method": "r²SCAN+rVV10 with PAW at 450 eV, in the DFT code. The learned potential PET-MAD searched for the face's reconstruction and the film's placing, and DFT relaxed the lowest that it found, with the ceramic's lower half held and the film's outer layers rigid. There is no dipole correction. Each material's crystal and surface energy, and an insulator's band edges, were calculated once beforehand, and aren't among this design's timed runs.", "check_against_measurements": {"summary": "The work of adhesion was compared with published wetting, mostly read at second hand (Harding 1970, Ogino 1973, Li 1992, Gladkikh 2015, and others). Nearly all is of liquid drops, whose works were divided by 0.78, the median ratio of the liquids' measured tensions to the calculated surface energies. On 46 pairs, changes were 0.73 J/m² off, against 0.84 for predicting none, but changes of substrate alone were no better than predicting none, and Fe, Co and Ni on silica came out about 1 J/m² too low. So the least change is supported only for a change of metal. A single contact angle, fitted to all pairs, does better, at 0.60. Pairs that reacted in the laboratory were left out, though some are allowed here, such as Ti on MgO. The angle was not scored, and the height and the barrier are unchecked. Three pairs that were found later, on Y₂O₃ and BaTiO₃, were missed by 0.4 to 0.6 J/m², and leave those figures nearly as they are. Only 16 of the listed crystals were compared, so the rest are unchecked, as are films of Sb, Bi and compounds.", "properties": {"work of adhesion": {"bar": "missed, with an error in a change of 0.73 J/m² where at most 0.45 was allowed, and 73% of signs right where 80% were needed", "least_change_taken_as_resolved": "0.8 J/m²"}}, "failed": {"a work of adhesion's change between two substrates": "an error in a change of 0.68 J/m², against a bar of 0.45 and 0.60 for predicting no change"}}, "known_limit": "The work to part is the strained film's, while the metal's surface energy is the unstrained one. The contact angle, the cap on the work of adhesion and any interface energy therefore mix the two, and may be biased where the strain changes the film's area by over 5%, as it does in this cell. The size of that bias wasn't calculated.", "work_of_adhesion_J_per_m2": 1.35, "work_to_part_J_per_m2": 1.35, "work_to_part_before_sides_relax_J_per_m2": 1.64, "work_to_part_by_PET_MAD_J_per_m2": 0.86, "given_back_as_sides_relax_J_per_m2": {"film": 0.18, "ceramic": 0.11}, "contact_angle_degrees": 111, "metal_surface_energy_J_per_m2": 2.1, "ceramic_surface_energy_mean_of_both_faces_J_per_m2": 1.17, "first_layer_above_highest_ceramic_atom_angstrom": 2.35, "first_layer_to_nearest_ceramic_atom": {"Pt–O": {"least_angstrom": 2.11, "mean_angstrom": 2.85, "film_atoms": 9, "film_atoms_near_the_least": 3, "near_means_within_angstrom": 0.35}, "Pt–Th": {"least_angstrom": 3.32, "mean_angstrom": 3.45, "film_atoms": 9, "film_atoms_near_the_least": 9, "near_means_within_angstrom": 0.35}}, "in_the_top_angstrom_of_a_cell_of_the_bare_face": "1 O and 1 Th", "area_angstrom2": 54.1, "film_principal_strains": [-0.0512, -0.0512], "angle_as_laid_between_film_shortest_in_plane_bond_and_face_shortest_repeat_degrees": 0.0, "k_mesh": [4, 4, 1], "electron_barrier_with_HSE06_edges_eV": 3.28, "ceramic_HSE06_gap_on_its_mesh_eV": 6.26, "barrier_range_over_the_middle_atoms_eV": 0.24, "barrier_definition": "The bulk's HSE06 conduction edge, lined up on the electrostatic potential at the slab's middle atoms, less the slab's r²SCAN+rVV10 Fermi level. The range is the span of those atoms' line-ups. That span is between single sites of a thin, relaxed slab, and isn't the mean's error. In 173 test designs the innermost atoms alone moved the mean by at most about 0.25 eV.", "bulk_HSE06_and_r2SCAN_edges_seconds_on_16_CPUs": 8, "structure_relaxed_by_PET_MAD": {"cell_angstrom": [[3.951, 6.842, 0.0], [-7.901, 0.0, 0.0], [0.0, 0.0, 28.519]], "elements": ["O", "O", "O", "O", "Th", "Th", "Th", "Th", "O", "O", "O", "O", "O", "O", "O", "O", "Th", "Th", "Th", "Th", "O", "O", "O", "O", "O", "O", "O", "O", "Th", "Th", "Th", "Th", "O", "O", "O", "O", "Pt", "Pt", "Pt", "Pt", "Pt", "Pt", "Pt", "Pt", "Pt", "Pt", "Pt", "Pt", "Pt", "Pt", "Pt", "Pt", "Pt", "Pt", "Pt", "Pt", "Pt", "Pt", "Pt", "Pt", "Pt", "Pt", "Pt", "Pt", "Pt", "Pt", "Pt", "Pt", "Pt", "Pt", "Pt", "Pt"], "positions_angstrom": [[-0.001, 2.282, 5.5], [1.974, 5.703, 5.5], [-3.952, 2.282, 5.5], [-1.977, 5.703, 5.5], [-1.977, 1.142, 6.263], [-0.002, 4.563, 6.263], [-5.928, 1.142, 6.263], [-3.953, 4.563, 6.263], [-0.001, 6.842, 7.082], [-1.977, 3.421, 7.082], [3.949, 6.842, 7.082], [1.974, 3.421, 7.082], [-1.975, 1.14, 8.637], [-0.0, 4.561, 8.637], [-5.926, 1.14, 8.637], [-3.951, 4.561, 8.637], [-3.95, 0.0, 9.46], [-1.975, 3.421, 9.46], [0.0, 0.0, 9.46], [1.975, 3.421, 9.46], [-0.003, 2.281, 10.226], [1.986, 5.695, 10.277], [-3.954, 2.297, 10.276], [-1.992, 5.695, 10.276], [-3.955, -0.001, 11.814], [-1.899, 3.376, 11.839], [-7.904, 0.092, 11.84], [-6.01, 3.374, 11.84], [-0.003, 2.281, 12.755], [1.994, 5.688, 12.678], [-3.955, 2.308, 12.676], [-2.004, 5.689, 12.677], [-2.003, 1.128, 13.411], [-0.007, 4.586, 13.409], [-5.91, 1.126, 13.414], [-3.957, 4.559, 13.047], [-10.55, 5.321, 15.866], [-5.277, 5.321, 15.867], [-7.914, 9.889, 15.858], [-7.913, 5.282, 15.396], [-2.638, 9.889, 15.991], [-9.262, 7.621, 15.406], [-5.29, 9.89, 15.993], [-3.963, 7.593, 15.995], [-6.562, 7.622, 15.399], [-10.493, 6.832, 18.344], [-5.305, 6.83, 18.349], [-11.849, 4.554, 18.327], [-7.899, 6.834, 17.53], [-6.598, 4.59, 18.347], [-9.192, 9.084, 18.337], [-9.199, 4.592, 18.345], [-3.949, 9.117, 18.398], [-6.606, 9.084, 18.344], [-2.607, 8.352, 20.753], [-5.241, 8.352, 20.753], [-3.924, 6.071, 20.753], [-7.874, 8.352, 20.753], [-6.558, 6.071, 20.753], [-5.241, 3.79, 20.753], [-9.191, 6.071, 20.753], [-7.874, 3.79, 20.753], [-10.508, 3.79, 20.753], [-10.508, 5.311, 23.019], [-5.241, 5.311, 23.019], [-7.874, 9.872, 23.019], [-7.874, 5.311, 23.019], [-2.607, 9.872, 23.019], [-9.191, 7.592, 23.019], [-5.241, 9.872, 23.019], [-3.924, 7.592, 23.019], [-6.558, 7.592, 23.019]]}, "structure_relaxed_by_DFT": {"cell_angstrom": [[3.951, 6.842, 0.0], [-7.901, 0.0, 0.0], [0.0, 0.0, 28.519]], "elements": ["O", "O", "O", "O", "Th", "Th", "Th", "Th", "O", "O", "O", "O", "O", "O", "O", "O", "Th", "Th", "Th", "Th", "O", "O", "O", "O", "O", "O", "O", "O", "Th", "Th", "Th", "Th", "O", "O", "O", "O", "Pt", "Pt", "Pt", "Pt", "Pt", "Pt", "Pt", "Pt", "Pt", "Pt", "Pt", "Pt", "Pt", "Pt", "Pt", "Pt", "Pt", "Pt", "Pt", "Pt", "Pt", "Pt", "Pt", "Pt", "Pt", "Pt", "Pt", "Pt", "Pt", "Pt", "Pt", "Pt", "Pt", "Pt", "Pt", "Pt"], "positions_angstrom": [[-0.001, 2.282, 5.5], [1.974, 5.703, 5.5], [-3.952, 2.282, 5.5], [-1.977, 5.703, 5.5], [-1.977, 1.142, 6.263], [-0.002, 4.563, 6.263], [-5.928, 1.142, 6.263], [-3.953, 4.563, 6.263], [-0.001, 6.842, 7.082], [-1.977, 3.421, 7.082], [3.949, 6.842, 7.082], [1.974, 3.421, 7.082], [-1.975, 1.14, 8.637], [-0.0, 4.561, 8.637], [-5.926, 1.14, 8.637], [-3.951, 4.561, 8.637], [-3.95, 0.0, 9.46], [-1.975, 3.421, 9.46], [0.0, 0.0, 9.46], [1.975, 3.421, 9.46], [-0.0, 2.28, 10.272], [1.988, 5.693, 10.286], [-3.952, 2.296, 10.286], [-1.99, 5.693, 10.286], [-3.953, -0.002, 11.839], [-1.917, 3.384, 11.865], [-7.903, 0.068, 11.866], [-5.988, 3.384, 11.868], [-0.003, 2.278, 12.714], [2.0, 5.685, 12.66], [-3.953, 2.31, 12.66], [-2.004, 5.685, 12.658], [-1.996, 1.128, 13.421], [-0.005, 4.578, 13.422], [-5.912, 1.127, 13.424], [-3.951, 4.561, 13.126], [-10.551, 5.309, 15.927], [-5.277, 5.308, 15.905], [-7.915, 9.878, 15.902], [-7.915, 5.279, 15.41], [-2.648, 9.873, 15.983], [-9.26, 7.608, 15.414], [-5.284, 9.873, 15.987], [-3.966, 7.589, 15.985], [-6.572, 7.607, 15.407], [-10.489, 6.834, 18.33], [-5.309, 6.832, 18.331], [-11.85, 4.552, 18.356], [-7.9, 6.833, 17.549], [-6.602, 4.589, 18.322], [-9.195, 9.079, 18.319], [-9.194, 4.592, 18.332], [-3.948, 9.115, 18.358], [-6.606, 9.077, 18.33], [-2.592, 8.369, 20.719], [-5.225, 8.369, 20.719], [-3.908, 6.088, 20.719], [-7.859, 8.369, 20.719], [-6.542, 6.088, 20.719], [-5.225, 3.807, 20.719], [-9.176, 6.088, 20.719], [-7.859, 3.807, 20.719], [-10.493, 3.807, 20.719], [-10.493, 5.328, 22.986], [-5.225, 5.328, 22.986], [-7.859, 9.889, 22.986], [-7.859, 5.328, 22.986], [-2.592, 9.889, 22.986], [-9.176, 7.608, 22.986], [-5.225, 9.889, 22.986], [-3.908, 7.608, 22.986], [-6.542, 7.608, 22.986]]}, "run_times": ["search of a film's placings with PET-MAD (72 atoms): 70 s on 16 vCPUs (AMD EPYC).", "r²SCAN+rVV10 relaxation of a slab, 5 runs (36 to 72 atoms): 43 to 344 s each on 16 vCPUs (AMD EPYC, Intel Xeon).", "r²SCAN+rVV10 levels of a slab (72 atoms): 56 s on 16 vCPUs (AMD EPYC)."]}